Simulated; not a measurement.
{"formula": "Cu4ZnFeGe2S8", "space_group": "Amm2", "property": "lattice thermal conductivity", "of": {"temperature_K": 600}, "method": {"name": "the phonons' Boltzmann equation with three-phonon, four-phonon and isotope scattering but none by spins, and wave-like tunnelling between branches, on forces from r²SCAN", "program": "The DFT code, phono3py 4.13 and FourPhonon 1.3, with our own scripts for the force constants", "known_error": "In our test of r²SCAN near 300 K on 7 crystals with such strongly damped phonons, it was typically a factor of 1.4 from the measured value, and mostly too low. None of those was a metal or a magnet, or held hydrogen."}, "notes": ["The crystal is taken as perfectly ordered, and any mixing of its elements on one kind of site, as in a solid solution, would usually lower the conductivity, and greatly if their masses differ widely.", "The conductivity is a mean over directions, for the perfect lattice as it is at 0 K, whether or not that survives to this temperature.", "The force constants were fitted to the forces in 46 randomly displaced supercells, with Born charges found by perturbation theory with PBEsol+U, on the crystal as relaxed in that, with a U of 3.5 eV on Fe.", "The strongest bonds set the cubic forces' share, which says little of a loosely held atom.", "The carriers' medians are weighted by the heat that each mode carries, and that of the free path needn't be the product of the other two. These medians follow whichever modes still carry the heat, so more scattering can raise them.", "Branches are counted from the lowest at each wavevector.", "The phonons' mesh has 490 wavevectors, and a listed mode's share of the heat is that of all its equivalent wavevectors together. The modes nearest Γ also stand for the longer waves that the mesh misses, so their shares, and those of the lowest frequencies, depend on the mesh. The four-phonon rates are sampled at random, so the lifetime and share of a mode that is scattered mostly that way can be far off.", "Tunnelling between branches is in the conductivity, and is left out of the shares of the heat and of the medians.", "An element's sites are numbered in the order in which the structure lists them.", "The heat capacity and the diffusivity too are the vibrations' alone.", "Wavevectors q are in the reciprocal axes of the conventional cell.", "The remaining notes are on the crystal's structure and ground state.", "r²SCAN can choose the wrong magnetic order, or give one to a crystal that really has none."], "caution": "Some of these results are doubtful; see the notes after them.", "values": {"conductivity_W_per_m_K": 3.9, "conductivity_by_axis_W_per_m_K": {"a": 4.0, "b": 4.0, "c": 3.6}, "isotopically_pure_conductivity_W_per_m_K": 3.9, "conductivity_in_100_nm_grains_W_per_m_K": 2.3, "conductivity_by_axis_within_one_100_nm_grain_W_per_m_K": {"a": 2.4, "b": 2.4, "c": 2.1}, "frequency_below_which_heat_is_carried_in_100_nm_grains_cm-1": {"50%": 51, "90%": 99}, "percent_of_heat_by_the_lowest_three_branches_in_100_nm_grains": 79, "lattice_thermal_diffusivity_mm2_per_s": 1.8, "isochoric_heat_capacity_MJ_per_m3_K": 2.18, "heat_carriers": {"median_free_path_nm": 68, "median_speed_km_per_s": 2.7, "median_lifetime_ps": 25, "percent_of_heat_capacity_that_carries_half_the_heat": 0.43}, "frequency_below_which_heat_is_carried_cm-1": {"50%": 40, "90%": 73}, "percent_of_heat_by_frequency_cm-1": {"0 to 40": 50, "40 to 60": 32, "60 to 80": 11, "80 to 100": 2, "100 to 120": 2, "over 120": 4}, "percent_of_heat_by_branch": {"1": 36, "2": 29, "3": 22, "4": 3, "5": 1, "6": 1, "7 to 48": 8}, "modes_that_carry_the_most_heat": [{"branch": 3, "at": "q = (1/7, 0, 0)", "equivalent_wavevectors": 2, "frequency_cm-1": 36, "speed_km_per_s": 5.4, "lifetime_ps": 54, "percent_of_heat": 4.7}, {"branch": 3, "at": "q = (1/7, 1/7, 0)", "equivalent_wavevectors": 4, "frequency_cm-1": 45, "speed_km_per_s": 4.7, "lifetime_ps": 28, "percent_of_heat": 3.2}, {"branch": 3, "at": "q = (0, 1/7, 0)", "equivalent_wavevectors": 2, "frequency_cm-1": 36, "speed_km_per_s": 5.4, "lifetime_ps": 37, "percent_of_heat": 3.2}, {"branch": 1, "at": "q = (1/7, 1/7, 1/5)", "equivalent_wavevectors": 8, "frequency_cm-1": 26, "speed_km_per_s": 2.6, "lifetime_ps": 49, "percent_of_heat": 2.9}, {"branch": 3, "at": "q = (0, 0, 1/5)", "equivalent_wavevectors": 2, "frequency_cm-1": 31, "speed_km_per_s": 4.9, "lifetime_ps": 38, "percent_of_heat": 2.7}, {"branch": 1, "at": "q = (0, 0, 1/5)", "equivalent_wavevectors": 2, "frequency_cm-1": 20, "speed_km_per_s": 3.1, "lifetime_ps": 85, "percent_of_heat": 2.4}, {"branch": 1, "at": "q = (1/7, 1/7, 0)", "equivalent_wavevectors": 4, "frequency_cm-1": 29, "speed_km_per_s": 3.1, "lifetime_ps": 48, "percent_of_heat": 2.4}, {"branch": 3, "at": "q = (0, 1/7, 1/5)", "equivalent_wavevectors": 4, "frequency_cm-1": 51, "speed_km_per_s": 5.4, "lifetime_ps": 16, "percent_of_heat": 2.3}], "heat_capacity_weighted_anharmonic_linewidth_percent_of_frequency": 5.5, "cubic_forces_at_classical_thermal_displacements_percent_of_harmonic": 30, "four_phonon_percent_of_heat_carrying_phonons_scattering": 25, "tunnelling_percent_of_conductivity": 7}, "structure": {"cell": {"a": 7.487, "b": 7.488, "c": 10.534}, "sites": [["Cu", "8f", 0.2512, 0.2492, 0], ["Zn", "2a", 0, 0, 0.2499], ["Fe", "2b", 0.5, 0, 0.7504], ["Ge", "2a", 0, 0, 0.7513], ["Ge", "2b", 0.5, 0, 0.2488], ["S", "4c", 0.2459, 0, 0.8761], ["S", "4c", 0.258, 0, 0.3769], ["S", "4d", 0, 0.2422, 0.6224], ["S", "4e", 0.5, 0.2457, 0.1248]], "relaxed_in": "r²SCAN", "starting_structure": "a calculated one from the Materials Project"}, "ground_state": {"method": "r²SCAN", "program": "dft", "energy_above_hull_meV_per_atom": 2, "magnetic_order": "antiferromagnetic"}, "notes_on_the_results": {"notes": ["The forces are those of the antiferromagnetic state that was calculated, at 0 K. Its spins then have less symmetry than the crystal, so the fit averages the force constants over their domains, and misses the harmonic forces by 0.8%. Heat that the spins carry is left out, and so is their scattering of phonons. That scattering would lower the lattice's part, above all where the spins are disordered. In our test at 300 K, MnF₂, MnO and MnTe, and NiO and Fe₂O₃ with a U, came out at 0.7 to 1.4 times their measured conductivities, but Cr₂O₃ at 3.4 times.", "The conductivity would be 34% higher without four-phonon scattering, and unchanged in the relaxation-time approximation.", "Our own correction for the longest sound waves, which phono3py's mesh samples poorly, gives 16% of the conductivity.", "The grains' walls are taken to scatter every phonon. The conductivity in grains includes 0.28 W/(m K) of tunnelling, which was calculated again with the walls' scattering added to the modes' widths. The values by axis within one grain include tunnelling.", "Tunnelling isn't calculated again for the mean values without four-phonon scattering and with one isotope of each element, but is held at 0.28 W/(m K).", "By the fitted force constants, the lowest optical mode at Γ is 65 cm⁻¹, with 78% of its kinetic energy on Cu and 22% on S; and the lowest mode of the waves that double the cell, at q = (1/2, 0, 0), is 42 cm⁻¹, moving the atoms mostly along b, with 44% of its kinetic energy on Cu, 28% on S (12% on S3 and 11% on S1), 16% on Ge (16% on Ge1) and 12% on Zn. A mode can be low because its atoms are heavy, so these shares needn't show which atom is held most loosely.", "At 600 K its phonons are strongly damped. Heat then also shifts their frequencies, which is left out, and can change the value by a third or more.", "A separate calculation of its harmonic spectrum, by frozen waves, found no imaginary mode at its own wavevectors.", "The remaining notes are on the crystal's structure and ground state.", "Without a U, the gap in r²SCAN of a compound with moments on an open d shell can be several times too narrow."]}, "run_times": {"this_property": ["Drawing of randomly displaced supercells: 2 s on 4 vCPUs (AMD EPYC).", "r²SCAN single point, 50 runs (spin-polarised): from 52 s (96 atoms, 4 k-points) to 7.3 min (160 atoms, 9 k-points) on 16 vCPUs, summing to 2.3 h.", "PBEsol+U single point, 4 runs (32 atoms, spin-polarised): from 26 s (24 k-points) to 2.4 min (96 k-points) on 16 vCPUs (Intel Xeon), summing to 4.6 min.", "PBEsol+U search for the lowest filling of the orbitals (32 atoms, 9 k-points, spin-polarised, light settings): 3.1 min on 4 vCPUs (Intel Xeon).", "PBEsol+U relaxation (32 atoms, 36 k-points, spin-polarised, 5 steps): 2.5 min on 16 vCPUs (Intel Xeon).", "PBEsol+U single point with band energies, 4 runs (32 atoms, 75 k-points, spin-polarised): from 85 s (bands at 10 k-points) to 5.7 min (bands at 95 k-points) on 16 vCPUs (Intel Xeon), summing to 10 min.", "PBEsol+U DFPT permittivity and Born charges with their ground state (32 atoms, 75 k-points, 175-point k-mesh for the density and further k-points of its own for the field's response, spin-polarised): 25 min on 32 vCPUs (Intel Xeon).", "phono3py and FourPhonon, phonon Boltzmann transport with three-phonon scattering and randomly sampled four-phonon processes, after a fit of force constants to given forces (16 atoms, 490 three-phonon q-points): 3.5 min on 16 vCPUs (AMD EPYC).", "Together these used 55 vCPU-hours."]}}